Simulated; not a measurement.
{"formula": "Ag3I2Br2", "space_group": "P-1", "property": "relaxed structure and formation energy", "method": {"name": "r²SCAN+rVV10", "program": "dft"}, "notes": ["The values with spin–orbit coupling rest on a further run, with no atom moved. All the others leave it out.", "The hull is built from a list of measured and predicted phases of these elements, in the same method. Most of those were relaxed by a learned potential and then loosely by DFT, which in a few left the potential's cell as it was.", "In our tests the cohesive energies of 22 transition metals missed by 0.4 eV per atom on average, and a compound carries its elements' errors in proportion.", "The states at the Fermi level are averaged over about 0.1 eV.", "A label such as Ag1 counts that element's sites, in the structure's order.", "The formation energy is relative to fcc Ag, solid I₂ and solid Br₂.", "Our list of phases has no other structure of this formula, so none was compared."], "caution": "Some of these results are doubtful; see the notes after them.", "structure": {"cell": {"a": 4.167, "b": 6.894, "c": 7.037, "alpha": 99.58, "beta": 93.48, "gamma": 101.75}, "sites": [["Ag", "1a", 0, 0, 0], ["Ag", "2i", 0.2617, 0.5005, 0.753], ["I", "2i", 0.1261, 0.241, 0.3735], ["Br", "2i", 0.3648, 0.7454, 0.1201]], "relaxed_in": "r²SCAN+rVV10", "before_relaxation": {"source": "a calculated one from the Alexandria database", "space_group": "P-1", "cell": {"a": 4.49, "b": 6.98, "c": 7.303, "alpha": 101.04, "beta": 98.93, "gamma": 95.53}, "sites": [["Ag", "1a", 0, 0, 0], ["Ag", "2i", 0.327, 0.5284, 0.7409], ["I", "2i", 0.1421, 0.2486, 0.3742], ["Br", "2i", 0.3929, 0.7524, 0.1064]]}}, "values": {"formation_energy_eV_per_atom": -0.316, "energy_above_hull_meV_per_atom": 10, "cohesive_energy_eV_per_atom": 2.51, "band_gap_eV": 0.0, "states_at_fermi_level_per_eV_per_atom": 0.37, "unenhanced_sommerfeld_coefficient_mJ_per_K2_per_mol_of_atoms": 0.86, "density_g_per_cm3": 6.3, "volume_Å3_per_atom": 27.74, "magnetic_order": "none", "formation_energy_with_spin_orbit_eV_per_atom": -0.311, "band_gap_with_spin_orbit_eV": 0.0, "states_at_fermi_level_with_spin_orbit_per_eV_per_atom": 0.41, "dimensions_of_bonding": 3, "is_polar": false, "nearest_neighbours_Å": {"Ag–Br": 2.74, "Ag–I": 2.82}, "neighbours": {"Ag1": "4 Br (2 at 2.74 and 2 at 3.11 Å) and 2 I at 2.82 Å [AgBr₄I₂ octahedron, uneven bonds]", "Ag2": "3 Br (1 at 2.74, 1 at 2.80 and 1 at 3.08 Å) and 3 I (1 at 2.85, 1 at 2.91 and 1 at 3.07 Å) [AgBr₃I₃ octahedron, uneven bonds]", "I": "4 Ag at 2.82 to 3.07 Å", "Br": "5 Ag at 2.74 to 3.11 Å"}, "shortest_distances_of_other_pairs_Å": {"Ag–Ag": 3.9}, "lowest_mixture_of_other_formulas": [{"formula": "AgBr", "space_group": "Fm-3m", "share_of_atoms": 0.571, "formation_energy_eV_per_atom": -0.436, "structure_is_from": "the Materials Project"}, {"formula": "AgI", "space_group": "P6_3mc", "share_of_atoms": 0.286, "formation_energy_eV_per_atom": -0.269, "structure_is_from": "the Materials Project"}, {"formula": "I2", "share_of_atoms": 0.143}], "energy_above_that_mixture_meV_per_atom": 10}, "notes_on_the_results": {"notes": ["DFT reaches this structure both by itself and after a learned potential has taken the relaxation's first steps. No distortion of lower symmetry was looked for, except any that an order of spins or orbitals brings, so the crystal may be unstable against one.", "Through its 2 I and 4 Br, Ag1 shares edges with 8 Ag, and corners with 6 Ag (Ag–Br/I–Ag 178 to 179°). Through its 3 I and 3 Br, Ag2 shares edges with 9 Ag, and corners with 3 Ag (Ag–Br/I–Ag 178 to 179°).", "No lower state came from starting with parallel or opposed spins.", "By the formula's charges, there are holes on its Ag or its anions, which r²SCAN+rVV10 may spread too far. So the real crystal may have moments or a gap, as most other salts with such holes do in our calculations."], "on_the_method": {"known_error": "On compounds with a large volume per atom in our tests, it missed measured formation enthalpies by 0.06 eV per atom and volumes by 1.7% on average. Its competing phases and elements may have used any of our builds. Put on one zero, their energies agreed within 0.13 meV per atom in nine of ten, but about one magnetic run in fifty ended in another state."}}, "run_times": {"relaxation_and_ground_state": ["The learned potential PET-MAD, first guess at the structure, which DFT may not use (7 atoms): 17 s on 4 vCPUs (AMD EPYC).", "r²SCAN+rVV10 single point, 6 runs (7 atoms): from 9 s (108 k-points, light settings) to 24 s (48 k-points, spin-polarised) on 4 vCPUs (Intel Xeon), summing to 80 s.", "r²SCAN+rVV10 single point, 9 runs: from 4 s (7 atoms, 108 k-points, spin-polarised, light settings) to 21 s (14 atoms, 60 k-points, spin-polarised, light settings) on 16 vCPUs, summing to 1.9 min.", "r²SCAN+rVV10 relaxation, 3 runs (7 atoms): from 11 s (72 k-points, 6 steps) to 18 s (72 k-points, 2 steps) on 16 vCPUs, summing to 44 s.", "r²SCAN+rVV10 single point with band energies (7 atoms, 240 k-points, bands at 594 k-points): 26 s on 16 vCPUs (Intel Xeon).", "r²SCAN+rVV10 single point with density of states (7 atoms, 108 k-points, 864-point k-mesh for the density of states): 14 s on 16 vCPUs (Intel Xeon).", "r²SCAN+rVV10+SOC single point with density of states (7 atoms, 108 k-points, 864-point k-mesh for the density of states): 74 s on 16 vCPUs (Intel Xeon).", "Together these used 80 vCPU-minutes."]}}